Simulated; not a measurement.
{"formula": "In2PuO6", "space_group": "P4_2/mnm", "property": "band gap", "method": {"name": "HSE06, without phonons or spin–orbit coupling", "program": "dft", "known_error": "We have no test on such magnets, and in our tests on four magnetic dioxides of actinides HSE06 missed the measured gap by 0.3 eV on average."}, "notes": ["Spin–orbit coupling, which is left out, splits a partly filled f shell, and may change this gap markedly.", "Coordinates of k are in the reciprocal axes of the conventional cell.", "The remaining notes are on the crystal's structure and ground state.", "A partly filled 5f shell has several states in r²SCAN, and a calculation can end in one that is up to 0.1 eV per atom above the lowest, with another gap and another ranking of the magnetic orders.", "r²SCAN puts the filled 5f levels of plutonium too high and the empty ones too low, so the real gap may be much wider than r²SCAN's, as it was by 1.5 to 2 eV in our tests of three dioxides.", "r²SCAN can choose the wrong magnetic order, or give one to a crystal that really has none."], "caution": "The crystal's structure or ground state is in some doubt; see the notes after the results.", "values": {"band_gap_eV": 2.48, "gap_type": "direct", "valence_top_at": "Γ", "conduction_bottom_at": "Γ", "least_direct_gap_eV": 2.48, "band_gap_with_spin_orbit_eV": null}, "structure": {"cell": {"a": 4.954, "c": 9.839}, "sites": [["In", "4e", 0, 0, 0.3349], ["Pu", "2a", 0, 0, 0], ["O", "4f", 0.2988, 0.2988, 0], ["O", "8j", 0.3087, 0.3087, 0.3405]], "relaxed_in": "r²SCAN", "starting_structure": "a calculated one from the Alexandria database"}, "ground_state": {"method": "r²SCAN", "program": "dft", "energy_above_hull_meV_per_atom": 77, "band_gap_eV": 0.78, "band_gap_with_spin_orbit_eV": 0.61, "magnetic_order": "ferromagnetic"}, "notes_on_the_results": {"notes": ["Both edges belong to the majority spin.", "The valence bands are as high at a point near k = (0.28, 0.28, 0), to within 0.01 eV.", "HSE06 with spin–orbit coupling isn't set up here for magnets. The change that the coupling makes in r²SCAN would leave a gap of 2.31 eV, but what it does to this partly filled shell there needn't hold in HSE06.", "The remaining notes are on the crystal's structure and ground state.", "The ground state's moments on plutonium are the spins alone, without the orbital moments that spin–orbit coupling brings. The real moments on plutonium, and their order, may be quite different, or they may vanish."]}, "run_times": {"this_property": ["HSE06 single point with band energies, 2 runs (18 atoms, 75 k-points, bands at 7 k-points, spin-polarised): 17 to 18 min each on 16 vCPUs (Intel Xeon).", "PBEsol+U single point, 2 runs (18 atoms, 18 k-points, spin-polarised): 20 to 29 s each on 4 vCPUs (Intel Xeon).", "PBEsol+U search for the lowest filling of the orbitals (18 atoms, 18 k-points, spin-polarised, light settings): 4.6 min on 4 vCPUs (Intel Xeon).", "Together these used 9.6 vCPU-hours."]}}